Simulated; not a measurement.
{"formula": "Fe2Pt6Au", "space_group": "C2/m", "property": "orbital make-up of the electronic states", "method": {"name": "r²SCAN, with Löwdin's projections of the states", "program": "our DFT code", "known_error": "In our tests on 61 crystals, our DFT code and VASP agreed within 0.05 eV on a centre and 1 point on a share nine times in ten, but another choice of orbitals often changes a share by 10 to 60% of itself, and typically moves a centre by 0.1 eV, or by 0.3 for an early metal's d and 0.7 for a metal's p."}, "notes": ["Our DFT code projects the states on free atoms' orbitals, made orthogonal by Löwdin's method, and our own script averages over energy, so counts and shares are approximate.", "A shell's centre is the mean energy of the middle 80% of its filled states, over all its element's atoms, and its marks are the means around their 10% and 90% points. Its count includes its share of the bonds, so a formally empty shell has one too.", "Energies are from the Fermi level, and states are counted down to −12 eV. A shell may have gaps between its marks, so its centre is a mean and needn't be a level. Weight in a distant band can pull a mark far out, and the centre too.", "Densities of states are of both spins, and are converged to about 5%, except beside narrow peaks and in dips. Those at the Fermi level are averaged over about 0.1 eV, so beside a steep edge they take in its tail.", "The rest of the states lies in shells that aren't named, such as most elements' outer s, or in no orbital, as between the atoms. Most metals' empty p shells aren't projected on, so their neighbours' counts and shares take in part of that weight.", "These states are calculated without spin–orbit coupling, which would split Au 5d and Pt 5d.", "The remaining notes are on the crystal's structure and ground state.", "r²SCAN puts the magnetic metals Cr, Fe and Co too low in energy beside many of their compounds, so one that has been made can seem unstable, most of all where that element is among its competing phases.", "r²SCAN can give a metal moments that are too large, or that the real one lacks, and can choose the wrong order."], "structure": {"cell": {"a": 8.754, "b": 3.918, "c": 8.285, "beta": 108.23}, "sites": [["Fe", "4i", 0.325, 0, 0.7712], ["Pt", "4i", 0.0017, 0, 0.6691], ["Pt", "4i", 0.3305, 0, 0.446], ["Pt", "4i", 0.3328, 0, 0.1116], ["Au", "2a", 0, 0, 0]], "relaxed_in": "r²SCAN", "starting_structure": "a calculated one from the Alexandria database"}, "values": {"filled_shells": {"Fe 3d": {"electrons_per_atom": 6.4, "centre_eV": -3.87, "lower_mark_eV": -5.9, "upper_mark_eV": -1.1}, "Pt 5d": {"electrons_per_atom": 9.0, "centre_eV": -3.43, "lower_mark_eV": -6.1, "upper_mark_eV": -0.9}, "Au 5d": {"electrons_per_atom": 9.7, "centre_eV": -4.84, "lower_mark_eV": -6.6, "upper_mark_eV": -1.9}}, "states_at_the_fermi_level_per_eV_per_atom": 0.68, "mean_states_per_eV_per_atom_in_ranges_from_the_fermi_level": {"−1.5 to 0 eV": 1.02, "−0.3 to 0 eV": 0.66, "0 to 0.3 eV": 0.67, "0 to 1.5 eV": 0.81}, "shares_at_the_fermi_level_percent": {"Pt 5d": 59, "Fe 3d": 25, "Au 5d": 3, "the rest": 14}, "states_at_the_fermi_level_per_eV_per_atom_of_its_element": {"Fe 3d": 0.76, "Pt 5d": 0.6, "Au 5d": 0.16}}, "ground_state": {"method": "r²SCAN", "program": "our DFT code", "energy_above_hull_meV_per_atom": 77, "magnetic_order": "ferromagnetic"}, "notes_on_the_results": {"notes": ["Within 1.5 eV of the Fermi level the density of states, per eV and atom and averaged over about 0.1 eV, is highest (1.41) at +1.05 eV. It stays above half of that from +0.73 to +1.33 eV. Within 1.5 eV of the Fermi level it is lowest (0.43) at the upper end of that range."]}, "run_times": {"this_property": ["Our DFT code, r²SCAN single point with density of states (9 atoms, 500 k-points, 3,249-point k-mesh for the density of states, spin-polarised): 2.0 min on 16 vCPUs (AMD EPYC)."]}}